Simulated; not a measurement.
{"material": "amorphous Hf₇₄Si₁₉Al₇ oxynitride with 48% N", "nominal_atomic_percent": {"Al": 2.71, "Hf": 28.63, "N": 29.43, "O": 31.88, "Si": 7.35}, "how_its_cells_were_made": "The learned potential PET-MAD-S 1.6 cooled 6 melts of about 100 atoms (starting temperature 3900 to 4500 K) at 86 to 280 K/ps, with its pressure corrected to DFT's, to 45% of their starting temperature, and then to 300 K in a few ps. VASP, in r²SCAN+rVV10 without spin, then relaxed each glass's atoms and volume at 0 K. Springs kept the hot anions from pairing. So fast a quench leaves more disorder than a real glass has, and the composition may really crystallise or unmix.", "cell": "Number 4 of 6. One cell's values scatter about the glass's.", "atoms_in_the_cell": {"Al": 3, "Hf": 28, "N": 29, "O": 31, "Si": 7}, "structure": {"method": "A learned potential's quench, last relaxed in r²SCAN+rVV10 by our DFT code.", "cubic_cell_side_angstrom": 10.714, "positions_angstrom": {"Al": [[5.03, 9.56, 1.44], [5.13, 1.91, 0.91], [3.97, 4.33, 2.63]], "Hf": [[8.34, 7.52, 7.24], [4.56, 2.79, 8.77], [9.76, 10.36, 7.15], [9.56, 4.96, 8.29], [2.17, 2.56, 0.31], [7.22, 7.64, 10.47], [3.98, 8.69, 9.01], [4.26, 10.58, 3.96], [1.15, 0.38, 4.93], [8.34, 5.75, 3.56], [0.61, 3.42, 3.14], [6.86, 4.28, 0.45], [1.65, 7.04, 2.56], [7.75, 0.59, 0.77], [6.51, 8.39, 4.91], [6.3, 2.7, 3.69], [8.85, 0.58, 3.75], [7.58, 2.27, 8.74], [10.44, 5.36, 0.77], [0.49, 7.9, 9.92], [0.54, 5.3, 5.55], [2.15, 5.08, 8.35], [5.8, 6.02, 8.41], [6.62, 0.54, 6.23], [2.65, 7.92, 5.82], [3.72, 6.31, 0.22], [5.55, 5.43, 5.4], [3.58, 2.79, 5.5]], "N": [[0.64, 1.03, 6.82], [9.13, 1.11, 10.09], [1.62, 6.62, 0.6], [10.15, 9.83, 5.07], [4.57, 3.99, 4.27], [5.13, 8.8, 3.1], [5.82, 1.61, 7.78], [9.76, 4.14, 4.59], [9.43, 7.87, 0.31], [5.45, 3.56, 1.78], [0.08, 3.29, 0.98], [2.8, 2.87, 7.58], [3.71, 6.71, 8.86], [6.53, 6.83, 6.61], [0.48, 4.01, 7.3], [6.63, 2.08, 10.59], [5.22, 1.5, 4.92], [0.38, 5.87, 9.33], [4.27, 7.07, 4.93], [3.68, 6.2, 2.38], [6.45, 6.58, 3.55], [0.82, 7.36, 4.73], [3.84, 1.7, 10.37], [7.98, 1.83, 5.11], [5.92, 6.08, 0.08], [0.88, 8.96, 1.74], [0.32, 5.49, 2.71], [8.02, 6.41, 8.95], [7.24, 4.33, 4.69]], "O": [[10.12, 8.71, 8.22], [0.73, 2.41, 9.34], [9.78, 6.19, 6.75], [6.27, 4.08, 9.12], [8.4, 5.18, 1.58], [9.54, 7.91, 2.97], [1.32, 0.82, 0.82], [8.99, 3.71, 9.9], [7.8, 9.39, 6.65], [7.39, 10.06, 4.18], [5.41, 0.64, 2.12], [0.03, 1.5, 3.67], [7.88, 1.81, 2.41], [6.0, 8.25, 8.92], [2.87, 9.02, 7.42], [4.78, 4.63, 7.13], [3.3, 10.15, 1.8], [5.2, 9.75, 5.69], [2.07, 9.35, 10.1], [6.68, 9.54, 0.56], [2.1, 6.14, 6.69], [4.29, 8.31, 0.32], [8.65, 7.45, 5.03], [8.34, 0.89, 7.55], [2.75, 1.4, 4.29], [9.18, 10.24, 1.91], [8.36, 3.61, 7.14], [3.12, 4.37, 10.07], [2.52, 9.6, 4.62], [2.54, 3.4, 2.12], [1.83, 3.87, 4.76]], "Si": [[10.07, 2.44, 10.39], [1.13, 2.46, 7.64], [8.47, 3.42, 5.49], [1.93, 10.05, 0.93], [9.91, 8.82, 1.65], [10.07, 8.2, 4.53], [4.81, 7.14, 3.3]]}}, "density": {"method": "The volume that VASP's r²SCAN+rVV10 gave after the learned potential's quench.", "known_error": "It was 4% from the measured density (root mean square) in 45 oxide glasses and dense films.", "g_per_cm3": 8.34}, "thermal_conductivity": {"method": "Calculated by the harmonic theory of Allen and Feldman, in r²SCAN+rVV10 without spin, by our plane-wave PAW DFT code. That relaxed the cell's atoms again at its volume, to 0.003 eV/Å, and found its force constants by perturbation theory, at 500 eV and Γ. They were interpolated to 4×4×4 wavevectors, with the long-ranged forces of the Born charges. A mode's diffusivity sums its couplings to the others by the heat flux, and we gave that sum's delta function a Gaussian's standard deviation of 1.3 meV, which is four spacings of the lower half of the modes. The modes have Bose–Einstein statistics, and the structure is frozen at every temperature. Anharmonicity, the long free paths of sound waves, any electrons' heat and a film's interfaces are left out.", "known_error": "It usually reads low, and it failed its check on films. For about 55 bulk oxide glasses at room temperature, it gave a median 0.8 of the measured value, and 0.65 to 1.1 for eight in ten. About a quarter of those were measured as diffusivities, which we multiplied by our own heat capacities. For 19 oxide and nitride films the median was 0.8 too, but that range was 0.5 to 1.6, and it predicted the changes between one laboratory's films no better than assuming none. In–Zn and In–Ga–Zn oxides read 0.45 to 0.75, and no oxide of Hf or Zr could be checked. Other temperatures are nearly unchecked, and the cold values can be much lower still, as Si₃N₄'s was at 100 K.", "at_300_k_w_per_m_k": 0.731, "along_x_y_and_z_at_300_k_w_per_m_k": [0.714, 0.738, 0.741], "by_temperature_w_per_m_k": {"100 K": 0.342, "150 K": 0.475, "200 K": 0.584, "250 K": 0.668, "300 K": 0.731, "400 K": 0.814, "500 K": 0.863, "600 K": 0.892}}, "dielectric_response": {"method": "Perturbation theory in r²SCAN+rVV10 by our DFT code, on a shifted 2×2×2 mesh, with the ions' part from the harmonic modes at Γ. One soft mode can dominate that part in a cell.", "known_error": "These weren't themselves checked against measurements. In 356 oxide cells both constants were a median 2% above those of a method in VASP, whose static constant erred by about 25% against measured oxides. That one was 1.6 to 1.8 times too high for five of nine films with much La or Zr, and only 0.4 to 0.6 of the four highest measured constants, those of Nb₂O₅, SrTa₂O₆, LaLuO₃ and a bismuth borate.", "electronic_dielectric_constant": 5.17, "static_dielectric_constant": 19.2, "mean_born_charges_e": {"Al": 2.83, "Hf": 4.73, "N": -3.01, "O": -2.53, "Si": 3.52}}, "notes_on_the_results": {"remarks": ["1 of the 6 melts showed Bragg peaks at first, and ended amorphous only when cooled again, faster."]}, "run_times": ["r²SCAN+rVV10 relaxation, perturbation theory with a field and Allen–Feldman sums in our DFT code (98 atoms): 992 s on 16 vCPUs (AMD EPYC)."]}